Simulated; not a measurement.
{"fragment": "CHCCHCHC", "formula": "C5H3", "face": "Ir(100)", "about": "Part of a network of reactions for the thermal atomic layer deposition of Ir on itself. The slab was cut from the crystal at rev-vdW-DF2's lattice (a = 3.859 Å), and is 7.7 Å thick, with its lowest 60% of atoms held. In rev-vdW-DF2 its surface energy is 22% above that of the lowest face that was tried, (111). In rev-vdW-DF2's tests of this slab with Cl, CO and an adatom, a finer k-mesh than the energies' moved an energy of adsorption by up to 0.009 eV (0.5%), a wider cell (where the site was the same) by 0.02 eV (0.9%), and more held layers by 0.06 eV (3.3%), where the percentages are of those energies' mean size. This face is as it was cut. A real clean Ir(100) takes on a denser, nearly hexagonal top layer, which many adsorbates undo, and which wasn't calculated.", "method": "Plane-wave PAW DFT. rev-vdW-DF2 made the structures and vibrations, from starts that learned potentials proposed, and r²SCAN+rVV10, optB88-vdW and RPBE are single points on those structures. optB88-vdW is close kin to rev-vdW-DF2, so their agreement shows little, and RPBE has no dispersion, so it binds large fragments too weakly. A star marks what is adsorbed. Each fragment is alone in its cell on a clean face, where a film that grows is crowded and rough. Energies are electronic, with no zero-point energy unless they say so. The slab is Ir80, with its lowest 48 atoms held, in a cell of 1.19 nm² by 25 Å, with a dipole correction. Its k-mesh is 2×2 shifted for structures and 3×3 shifted for energies, which are extrapolated from a Gaussian smearing of 0.2 eV. Each energy had a search for lower electronic states. rev-vdW-DF2's also tested for a magnet, and the other methods have spin only where it found one. Free molecules and solids were relaxed in rev-vdW-DF2 too, in cells and meshes of their own, and each method has one cutoff for them and the slab. Atoms count as bonded within 1.22 times the sum of their covalent radii plus 0.1 Å, and hollows of different stacking aren't told apart. Wavenumbers are with the slab held still, so by the reduced mass the stretch of a bond to one of its atoms is too low, by up to about half where that atom is much the lighter.", "search": "The learned potential PET-MAD relaxed 112 starts, which were made by docking it at random sites. It then tried 96 changes to the lowest. Another learned potential relaxed 144 more starts. DFT relaxed 5 of the proposed structures.", "known_errors": ["Against 9 binding energies of H, O and small molecules on Ru, Rh and Ir, derived from measurements, the mean absolute error was 0.33 eV (29% of the mean size) in rev-vdW-DF2, 0.49 (43%) in r²SCAN+rVV10, 0.33 (29%) in optB88-vdW and 0.29 (25%) in RPBE. In rev-vdW-DF2, all of them were too strong. RPBE's error is mostly that of NH₃ and two alkanes, which it binds too weakly or not at all. In rev-vdW-DF2, 7 differences between them of over 0.2 eV (0.61 on average) were 25% off, and 100% had the right sign. So rev-vdW-DF2 missed our pass mark (0.2 eV and 25%, with differences under 50% off and 85% right in sign). Trends between faces are barely tested. No measured case had a halogen, a precursor or a large ligand, or was on Mo or a compound.", "A random 75 early fragments were searched again, about three times as hard and from another seed. In rev-vdW-DF2 that found a state over 0.1 eV lower (3% of a mean formation energy) in 6 of them, by at most 0.8 eV. The larger ones among them had had about 50 to 65 starts on PET-MAD, where later ones have 112."], "first_starts_that_became_something_else_on_PET-MAD": {"CHCCHCC* + H*": 4, "CHCHCCCH*": 3, "CCHCHCC* + H*": 2, "CHCCCHC* + H*": 1, "others": 2}, "formation_energy_eV": {"reaction": "5 CH4(g) → CHCCHCHC* + 8.5 H2(g)", "rev-vdW-DF2": 3.89, "r²SCAN+rVV10": 4.3, "optB88-vdW": 4.08, "RPBE": 5.7, "range": "1.81 eV, 40% of their mean size (0.41 eV without RPBE)", "signs": "agree"}, "in_rev-vdW-DF2": {"bonded": "C to 2 Ir (×3); C to 1 Ir (×2)", "bonds_to_the_slab_Å": {"C1–Ir(s)": [1.9, 2.05], "C2–Ir(s)": [2.45], "C4–Ir(s)": [2.19], "C6–Ir(s)": [2.07, 2.18], "C7–Ir(s)": [2.08, 2.11]}, "own_bonds_Å": {"C1–C2": 1.42, "C2–H3": 1.09, "C2–C4": 1.46, "C4–H5": 1.09, "C4–C6": 1.44, "C6–C7": 1.44, "C7–H8": 1.1}, "bader_charge_e": -0.64, "bader_charges_e": {"C1": -0.32, "C2": -0.07, "H3": 0.1, "C4": -0.07, "H5": 0.08, "C6": -0.2, "C7": -0.23, "H8": 0.07}, "work_function_eV": {"clean": 5.81, "with_it": 5.09}, "d_band_centre_of_the_bonded_atoms_when_clean_eV": -2.02, "largest_move_of_a_slab_atom_Å": 0.26, "wavenumbers_cm-1": "201 228 301 358 403 427 467 498 541 616 715 746 776 862 976 1043 1062 1142 1220 1319 1367 3007 3060 3078", "poses_and_their_eV_above_it_on_the_structures_mesh": [["C to 2 Ir (×3); C to 1 Ir (×2)", 0.0], ["C to 2 Ir (×3); C to 1 Ir (×2)", 0.09], ["C to 2 Ir (×3)", 0.26]], "structure_Å": "C1 0.00 0.00 1.28; C2 -0.14 -1.17 2.08; H3 0.63 -1.51 2.78; C4 -1.54 -1.55 2.21; H5 -1.88 -2.30 2.93; C6 -2.44 -0.65 1.53; C7 -3.88 -0.57 1.55; H8 -4.44 -0.58 2.50; Ir(s) 1.16 0.87 0.06; Ir(s) -1.61 0.74 0.25; Ir(s) 1.05 -1.94 0.08; Ir(s) -1.70 -2.10 0.09; Ir(s) -4.42 -1.94 0.04; Ir(s) -4.38 0.79 0.06"}, "run_times": ["a search for a fragment's poses with the learned potential PET-MAD (88 atoms): 757 s on 16 vCPUs (Intel Xeon).", "relaxations with a learned potential, and not DFT (88 atoms): 27 s on one shared H100.", "rev-vdW-DF2 relaxation of a slab, 6 runs (80 to 88 atoms): 58 to 347 s each on 16 vCPUs (AMD EPYC, Intel Xeon).", "rev-vdW-DF2 single point on a slab, with a search for lower electronic states, 3 runs (80 to 88 atoms): 29 to 797 s each on 16 vCPUs (AMD EPYC, Intel Xeon).", "r²SCAN+rVV10 single point on a slab, with a search for lower electronic states, 2 runs (80 to 88 atoms): 193 to 438 s each on 16 vCPUs (AMD EPYC).", "optB88-vdW single point on a slab, with a search for lower electronic states, 2 runs (80 to 88 atoms): 49 to 159 s each on 16 vCPUs (AMD EPYC, Intel Xeon).", "RPBE single point on a slab, with a search for lower electronic states, 2 runs (80 to 88 atoms): 56 to 74 s each on 16 vCPUs (AMD EPYC).", "rev-vdW-DF2 force constants of an adsorbate by finite differences in the DFT code, 2 runs (88 atoms): 543 to 981 s each on 16 vCPUs (AMD EPYC, Intel Xeon)."]}